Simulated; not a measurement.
{"formula": "Cs2ZnI4", "space_group": "Pnma", "property": "band gap under pressure", "method": {"name": "r²SCAN+rVV10, from cells of slightly less and more volume with the shape and atoms relaxed, at 0 K", "program": "dft", "known_error": "In our tests of r²SCAN on nine mostly stiff crystals without moments, the gap's dE/d ln V was on average 1.0 eV from the measured one and its dE/dP 7 meV per GPa, though a soft crystal's error per GPa can be many times that."}, "notes": ["The slopes leave out spin–orbit coupling, which can change them.", "The remaining notes are on the crystal's structure and ground state.", "The gap of a halide in r²SCAN+rVV10 is typically 25 to 35% too narrow, by our tests.", "With spin–orbit coupling a gap in r²SCAN+rVV10 is usually too narrow, so it needn't be nearer the real one than the gap without."], "caution": "Some of these results are doubtful; see the notes after them.", "structure": {"cell": {"a": 10.803, "b": 8.212, "c": 14.241}, "sites": [["Cs", "4c", 0.0258, 0.25, 0.1633], ["Cs", "4c", 0.3684, 0.25, 0.8996], ["Zn", "4c", 0.263, 0.25, 0.578], ["I", "4c", 0.0023, 0.25, 0.8949], ["I", "4c", 0.1882, 0.25, 0.404], ["I", "8d", 0.1685, 0.5088, 0.6539]], "relaxed_in": "r²SCAN+rVV10", "starting_structure": "a calculated one from the Materials Project"}, "values": {"gap_slope_with_pressure_meV_per_GPa": 26.9, "gap_slope_with_log_volume_eV": -0.32, "least_direct_gap_slope_with_log_volume_eV": -0.32, "hydrostatic_bulk_modulus_GPa": 12.0}, "ground_state": {"method": "r²SCAN+rVV10", "program": "dft", "energy_above_hull_meV_per_atom": 0, "band_gap_eV": 3.83, "band_gap_with_spin_orbit_eV": 3.6, "magnetic_order": "none"}, "notes_on_the_results": {"notes": ["With 2% less and more volume (steps of 0.02 in ln V), and the shape and atoms relaxed, the pressure changes by +0.26 and −0.23 GPa, which is a bulk modulus of 12.0 GPa. Each 1% of volume changes a by 0.29%, b by 0.31% and c by 0.41%.", "The r²SCAN+rVV10 gap changes by +6 meV when squeezed and by −7 meV when stretched, so dE/d ln V is −0.32 eV and dE/dP is 26.9 meV per GPa.", "The gap stays direct, so the least direct gap has nearly the same slope.", "A slope of under 1 eV in the volume is within the method's error, so even its sign is unsure.", "The remaining notes are on the crystal's structure and ground state.", "The ground state's band edges weren't searched for again with spin–orbit coupling, so its gap with that may be too wide."]}, "run_times": {"this_property": ["r²SCAN+rVV10 relaxation in a fixed cell, 8 runs (28 atoms, 36 k-points): from 48 s (3 steps) to 96 s (5 steps) on 16 vCPUs (Intel Xeon), summing to 8.8 min.", "r²SCAN+rVV10 single point with band energies, 3 runs (28 atoms, 12 k-points, bands at 32 k-points): 32 to 85 s each on 16 vCPUs (Intel Xeon), summing to 2.8 min.", "Together these used 3.1 vCPU-hours."]}}